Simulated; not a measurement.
{"formula": "BaSb2O6", "space_group": "P-31m", "property": "point defect", "of": {"defect": "K on Ba's site"}, "method": {"name": "HSE06 supercell at one k-point, with the atoms held where r²SCAN left them after a search in PBEsol, and corrected for its size", "program": "VASP 6.6.1, with our DFT code for the band gap and the permittivities, and pydefect 0.10.1 for the correction", "known_error": "Only two deep acceptors' levels were checked, which were 0.06 and 0.13 eV deeper than measured; it binds localised holes less deeply than our study in r²SCAN, by up to 2 eV in the widest gaps."}, "notes": ["Charges from +3 to −1 were calculated, in a supercell of 72 atoms whose images lie 10.6 Å apart. There, at one mean-value k-point, away from Γ, VASP relaxed 15 defect structures with PBEsol, and then, with r²SCAN, the best at each charge that the defect held. A relaxation stops, often at its first step in the second functional, once it is predicted to gain under 4 meV more in the first or 8 meV in the second, and that gain is counted. One that runs out of steps may have up to 50 meV left. The size correction (after Kumagai and Oba) uses a static permittivity of 7.7 to 10.1 by axis.", "VASP then ran HSE06 on three of the defect's structures and on the perfect cell, with the atoms held. Those are the states that were stable in r²SCAN or might become so, and the hybrid hasn't tested any other charge. The valence-band top is the perfect cell's highest level, moved by r²SCAN's step from its k-point to the true top, and the gap of 4.8 eV is HSE06's by our DFT code. These values leave out spin–orbit coupling, which hardly changes the ground state's gap.", "This K has no valence electron left to give once the defect's charge is −1, so at +1 the further holes are on the host's atoms. Only the nearest neighbours are listed, so longer bonds may be left out.", "The remaining notes are on the crystal's structure and ground state.", "The gap in r²SCAN is typically 20 to 30% too narrow, by our tests."], "caution": "Some of these results are doubtful; see the notes after them.", "structure": {"cell": {"a": 5.323, "c": 5.808}, "sites": [["Ba", "1a", 0, 0, 0], ["Sb", "2d", "1/3", "2/3", 0.5], ["O", "6k", 0.3851, 0, 0.6928]], "relaxed_in": "r²SCAN", "starting_structure": "a measured one from the Crystallography Open Database"}, "values": {"host_band_gap_eV": 4.83, "stable_charges": [1, -1], "further_charges_may_be_stable": true, "transition_levels": [{"charges": "+1/-1", "above_valence_band_eV": 0.79, "below_conduction_band_eV": 4.04}]}, "ground_state": {"method": "r²SCAN", "program": "our DFT code", "energy_above_hull_meV_per_atom": 0, "magnetic_order": "none"}, "notes_on_the_results": {"notes": ["As the Fermi level rises through the gap, the defect's charge goes from +1 to −1. (+1/−1) lies 0.79 eV above the valence-band top and 4.04 eV below the conduction-band bottom. It takes more than one electron at once, but there the charge 0 lies 0.07 eV higher, so near that a negative U isn't shown.", "Counting from the valence-band top, the study from r²SCAN's energies, in the same gap, has (+1/0) unsettled at 0.12 eV; (0/−1) at 1.27 eV. That study's energy at a charge of 0 isn't plain r²SCAN's, whose self-interaction tends to spread a carrier. The trapped hole's energy is taken from its orbital, as calculated in the same structure without that carrier.", "At a charge of −1, it has 6 O at 2.74 Å, where Ba had 6 O at 2.72 Å. At a charge of +1, it has 6 O at 2.62 to 2.78 Å, where Ba had 6 O at 2.72 Å, and one O atom has moved 1.3 Å off its site, and two O have formed a bond of 1.54 Å.", "At a charge of +1, HSE06 leaves a force of 1.0 eV/Å, net of any in the perfect cell, on an atom, so that state might gain up to some tenths of an eV by relaxing. With self-interaction taken out, the study in r²SCAN traps a hole 1.27 eV from the valence-band top, at a charge of 0. Methods can differ by half an eV or more on such a carrier, even on one structure.", "HSE06 often makes so wide a gap too narrow, by a few tenths of an eV or, in the widest, by over 2 eV, so levels may lie further from one edge or both than is given, and one just inside the true gap may be missed.", "The remaining notes are on the crystal's structure and ground state.", "Learned potentials relaxed some other structures of this formula and put them higher, and DFT didn't calculate them, so one may still be lower."]}, "run_times": {"this_property": ["Our DFT code, r²SCAN single point (9 atoms, 81 k-points): 6 s on 4 vCPUs (AMD EPYC).", "Our DFT code, HSE06 single point with band energies (9 atoms, 4×4×4 k-mesh, bands at 2 k-points): 26 s on 16 vCPUs (AMD EPYC).", "Our DFT code, r²SCAN single point with band energies (9 atoms, 180 k-points, bands at 4 k-points): 10 s on 4 vCPUs (AMD EPYC).", "Our DFT code, r²SCAN DFPT Γ-point phonons, permittivity and Born charges with their ground state (9 atoms, 81 k-points, further k-points of its own for the field's response): 18 s on 16 vCPUs (AMD EPYC).", "pydefect, finite-size charge corrections, 21 runs: 2 to 4 s each on 4 vCPUs (AMD EPYC), summing to 66 s.", "Its runs, timed or not, include those on the perfect crystal, and the semilocal search for the defect's structures."]}}